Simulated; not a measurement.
{"formula": "FeIr6Ga5", "space_group": "Immm", "property": "Mössbauer parameters", "of": {"nucleus": "193Ir"}, "method": {"name": "r²SCAN", "program": "dft", "known_error": "These runs use the DFT code's usual PAW data, as the ground state did."}, "notes": ["The hyperfine field rests on the calculated magnetic order, leaves out its orbital and dipolar parts, which can be as large, and isn't given as a value. It has hardly been tested at this nucleus, and may be several times off.", "Spin–orbit coupling is left out, which can move the gradients at and beside Ir. In our tests it moved some heavy elements' by next to nothing, and Bi's in Bi₂Se₃ by over half.", "The gradients are those of the magnetic state, whose order, uneven filling of the orbitals or slight distortion can give a site a gradient or an asymmetry that the structure's symmetry forbids.", "Where the asymmetry is near 1, the signs and Vzz's axis say little.", "The remaining notes are on the crystal's structure and ground state.", "r²SCAN puts the magnetic metals Cr, Fe and Co too low in energy beside many of their compounds, so one that has been made can seem unstable, most of all where that element is among its competing phases.", "r²SCAN can give a metal moments that are too large, or that the real one lacks, and can choose the wrong order."], "caution": "Some of these results are doubtful; see the notes after them.", "structure": {"cell": {"a": 4.275, "b": 6.027, "c": 12.827}, "sites": [["Fe", "2a", 0, 0, 0], ["Ir", "4h", 0, 0.2478, 0.5], ["Ir", "8l", 0, 0.2514, 0.1676], ["Ga", "2d", 0.5, 0, 0.5], ["Ga", "4i", 0, 0, 0.3327], ["Ga", "4j", 0.5, 0, 0.1634]], "relaxed_in": "r²SCAN", "starting_structure": "a calculated one from the Alexandria database"}, "values": {"sites": {"Ir1": {"isomer_shift_mm_per_s": -1.05, "quadrupole_splitting_mm_per_s": -0.44, "Vzz_1e21_V_per_m2": -2.56, "asymmetry": 0.85, "Vzz_axis": "along a", "contact_hyperfine_field_T": null}, "Ir2": {"isomer_shift_mm_per_s": -1.18, "quadrupole_splitting_mm_per_s": -0.44, "Vzz_1e21_V_per_m2": -2.78, "asymmetry": 0.34, "Vzz_axis": "along its bonds to Fe and Ga", "contact_hyperfine_field_T": null}}, "mean_isomer_shift_mm_per_s": -1.14}, "ground_state": {"method": "r²SCAN", "program": "dft", "energy_above_hull_meV_per_atom": 7, "magnetic_order": "ferromagnetic"}, "notes_on_the_results": {"notes": ["The parameters are for atoms at rest. Velocities are for the γ ray of 73 keV. The splitting has the sign of eQVzz, for the ground level's tabulated quadrupole moment Q of +751 mb (Stone, IAEA, INDC(NDS)-0833, 2021). A site's number counts its element's sites in the structure's order.", "At Ir1, a coarser mesh of k-points changes the quadrupole splitting by 0.03 mm/s.", "At Ir1 the calculation gives a contact hyperfine field of −46.2 T, counted as positive along the crystal's net spin moment.", "At Ir2 the calculation gives a contact hyperfine field of −19.3 T, counted as positive along the crystal's net spin moment.", "By Löwdin's projections in the DFT code, Ir1's d orbitals hold 8.16 electrons, and dxy + dx²−y² − (dxz + dyz)/2 − dz² is 0.00, with z along the axis of Vzz; Ir2's d orbitals hold 8.15 electrons, and dxy + dx²−y² − (dxz + dyz)/2 − dz² is 0.00, with z along the axis of Vzz. These counts move charge from anions to cations, so they compare only between sites with like neighbours, and to about 0.03 electron. A positive imbalance makes Vzz more positive, but uneven p orbitals, which aren't counted, often outweigh it.", "The isomer shift is against Ir metal, from the density at the nucleus by a straight line that is fitted to the measured shifts of 7 sites. So few sites make the known error itself unsure, and five of them are complex ions, which we calculated in salts of our own choice."]}, "run_times": {"this_property": ["r²SCAN single point with electric field gradients (12 atoms, 1,125 k-points, spin-polarised): 93 s on 16 vCPUs (Intel Xeon).", "r²SCAN single point with electric field gradients on a coarser k-mesh as a check (12 atoms, 540 k-points, spin-polarised): 1.9 min on 4 vCPUs (Intel Xeon).", "r²SCAN single point (12 atoms, 512 k-points, spin-polarised): 48 s on 16 vCPUs (AMD EPYC).", "Together these used 45 vCPU-minutes."]}}